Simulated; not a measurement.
{"formula": "FeNiPt", "space_group": "C2", "property": "Bader charges", "method": {"name": "r²SCAN, with Bader's analysis of the density", "program": "our DFT code", "known_error": "In our tests on over 100 crystals, our DFT code's and VASP's mean charges of an element differed by 0.01 e in the median, and by about 0.3 e at most, in perchlorates, where our DFT code's match a calculation with all the electrons."}, "notes": ["A Bader charge is not an oxidation state: in a salt it's usually smaller, and in an alloy it also counts how the atoms share the space.", "Our own script averages the atoms' charges, and gives any maximum of the density on a bond between two like atoms of a non-metal or metalloid to those atoms.", "Electrons between the atoms, as in an electride, count as an atom's unless the density has a maximum there.", "The values leave out spin–orbit coupling.", "The remaining notes are on the crystal's structure and ground state.", "r²SCAN puts the magnetic metals Cr, Fe and Co too low in energy beside many of their compounds, so one that has been made can seem unstable, most of all where that element is among its competing phases.", "r²SCAN can give a metal moments that are too large, or that the real one lacks, and can choose the wrong order."], "values": {"mean_charges_e": {"Fe": 0.71, "Ni": 0.09, "Pt": -0.8}, "mean_basin_volumes_Å3": {"Fe": 10.1, "Ni": 10.9, "Pt": 17.4}}, "structure": {"cell": {"a": 4.554, "b": 7.839, "c": 4.605, "beta": 110.73}, "sites": [["Fe", "2a", 0, 0, 0], ["Fe", "2b", 0, 0.1878, 0.5], ["Ni", "2a", 0, 0.3322, 0], ["Ni", "2b", 0, 0.5105, 0.5], ["Pt", "2a", 0, 0.662, 0], ["Pt", "2b", 0, 0.8528, 0.5]], "relaxed_in": "r²SCAN", "starting_structure": "a calculated one from the Alexandria database"}, "ground_state": {"method": "r²SCAN", "program": "our DFT code", "energy_above_hull_meV_per_atom": 53, "magnetic_order": "ferromagnetic"}, "run_times": {"this_property": ["Our DFT code, r²SCAN single point with Bader charges (6 atoms, 11×11×11 k-mesh, spin-polarised): 80 s on 16 vCPUs (AMD EPYC)."]}}